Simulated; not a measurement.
{"formula": "Ni5AsSe2", "space_group": "I4/mmm", "property": "optical response and colour of a metal", "method": {"name": "r²SCAN+rVV10", "program": "dft", "known_error": "In our tests on 21 metals, its reflectance near 633 nm missed the measured one by 4 percentage points in the median, but by 19 to 28 in copper, TiN and AuAl₂, and in an earlier test by 38 in VN."}, "notes": ["The spectrum is that of independent particles, without local fields or spin–orbit coupling. The free electrons' damping isn't calculated, but taken as 0.1 eV. The transitions between bands are smeared by 0.1 eV, and their lifetimes, which would smooth peaks and dips, are left out.", "A reflectance is a flat surface's at normal incidence, and the colour is that of its mirror reflection in daylight. They and ε are means over polarisations. The film is free-standing and has that mean ε, and the sunlight is AM1.5G. The sphere is far smaller than the wavelength, and a value for a range is a mean over photon energy.", "These are the figures of the magnetic order that is given, and can change much with that order. The plasma energy and colour can be far off if the moments are false. Local fields would change ε most for light polarised perpendicular to its layers.", "The lowest plasmon is taken as the first energy at which ε₁ rises through zero with an ε₂ under 2, or under 5 if that zero is sharp. The strongest peak of energy loss can lie far higher. Over 8 eV ε₁ often grazes zero, so the plasmon can be many eV wide, and another zero could have counted. Its energy hasn't been tested against measurement."], "caution": "The crystal's structure or ground state is in some doubt; see the notes after the results.", "structure": {"cell": {"a": 3.619, "c": 17.586}, "sites": [["Ni", "2a", 0, 0, 0], ["Ni", "8g", 0, 0.5, 0.0965], ["As", "2b", 0, 0, 0.5], ["Se", "4e", 0, 0, 0.1789]], "relaxed_in": "r²SCAN+rVV10", "starting_structure": "a calculated one from the Alexandria database"}, "values": {"unscreened_plasma_energy_of_free_electrons_eV": 3.53, "least_unscreened_plasma_energy_over_polarisations_eV": 1.47, "polarisation_of_plasmon_and_onset": "across c", "lowest_plasmon_eV": 19.14, "interband_onset_eV": null, "reflectance_percent": {"450 nm": 45, "550 nm": 62, "633 nm": 64, "650 nm": 64}, "permittivity_at_633_nm": {"ε1": -9.2, "ε2": 20}, "interband_ε2": {"0.5 eV": 21, "0.75 eV": 25, "1 eV": 27, "1.25 eV": 29, "1.5 eV": 31, "2 eV": 19, "3 eV": 5.4, "5 eV": 8.6}, "plasmonic_quality_−ε1/ε2_at_633_nm": 0.45, "colour_CIELAB": {"L*": 82, "a*": -2, "b*": 15, "C*": 15}, "sunlight_absorbed_by_an_opaque_piece_percent": 43, "daylight_through_a_10_nm_film_percent": 31, "width_of_hyperbolic_range_eV": 0.0, "absorption_of_a_small_sphere_in_water_um2_per_um3": {"400 to 700 nm": 25, "700 to 1350 nm": 4.1}, "mean_interband_ε2_from_800_to_2500_nm": 27}, "ground_state": {"method": "r²SCAN+rVV10", "program": "dft", "energy_above_hull_meV_per_atom": 23, "magnetic_order": "ferromagnetic", "kind_of_order_is_decided_in_this_method": false}, "notes_on_the_results": {"notes": ["The free electrons' plasma energy is 3.53 eV (4.2 across c and 1.5 along c). The plasmon is given for light polarised across c, where the crystal conducts best. That polarisation's ε₁ first rises through zero at 0.69 eV, but with an ε₂ of 30 that is too damped to count as a plasmon. The lowest zero that is sharp, or has little loss, is the plasmon at 19.14 eV.", "Up to 8 eV, the mean ε₂ of the transitions between bands has local peaks of 31 at 1.5 eV and 8.6 at 5.0 eV. For light polarised across c, the ε₂ of the transitions between bands is already over 1 at 0.3 eV, the lowest energy that is looked at, so no onset is given. A clear window, in which it stays under 1 just above the plasmon, is looked for only where the plasmon lies under 5 eV.", "At 633 nm, depending on the polarisation, it reflects 62% across c and 67% along c, a contrast of 5 points.", "Between 0.5 and 5 eV, a small sphere of it in water absorbs with its most prominent peak at 3.76 eV, where its cross-section for each volume is 44 μm² per μm³ and ε is −0.23 + 5.2i for the polarisation that absorbs most. The sphere's plasmon needs ε₁ near −3.5 and a small ε₂.", "From 2.66 eV to 3.79 eV, ε₁ is negative for one polarisation and positive for another, and that is the widest of several such stretches. But to count as hyperbolic it has to be larger in size than ε₂ in both, and no such range is 0.05 eV wide. Within that stretch it comes nearest at 2.88 eV, where ε is −4.2 + 6.8i across c and 2.6 + 4.1i along c.", "The remaining notes are on the crystal's structure and ground state.", "The magnetic order is undecided, since the lowest states are too close to rank with confidence. DFT often gives a metal weak moments that the real one lacks, so this one's may not be real."]}, "run_times": {"this_property": ["r²SCAN+rVV10 single point with independent-particle optics (8 atoms, 784 k-points, 392-point k-mesh for the optics, 133 bands, k·p interpolation between the k-points, spin-polarised): 42 s on 16 vCPUs (AMD EPYC)."]}}